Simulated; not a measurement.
{"formula": "La2ReO5", "space_group": "I4/m", "property": "Seebeck coefficient against doping and temperature", "of": {"carriers": "electrons"}, "method": {"name": "Boltzmann equation at a constant relaxation time, on r²SCAN's bands with spin–orbit coupling", "program": "The DFT code and BoltzTraP2 26.3.1", "known_error": "In our only tests with gaps over 1 eV in r²SCAN, on three oxides and TiCoSb, whose gaps reach 2.2 eV, it fell short of all 14 measured coefficients, typically by a third."}, "notes": ["BoltzTraP2 interpolated the bands from 81 k-points that symmetry leaves distinct, and misses further points near the edges by about 1 meV.", "Each mass is that of one parabolic band with as many electrons and the same conductivity or Seebeck coefficient. Those are of the electrons alone, and count the undoped crystal's own among them.", "The values without an axis are for grains of all orientations side by side.", "While one sign of carrier conducts, the coefficient depends on how the relaxation time changes with energy, and not on its length. The second set of values has scattering in proportion to the density of states, which in doped crystals missed measurements by more, nearly always falling short, and sometimes had the wrong sign.", "The highest power factor is sought among the dopings of 10¹⁷ to 10²¹ per cm³ that give the coefficient the carriers' own sign, and leave the Fermi level within 0.5 eV of the gap.", "Doping only moves the Fermi level in the static crystal's bands, which is crude at 10²¹ per cm³. Phonon drag and polarons are left out, and whether the crystal can be so doped or so heated isn't calculated.", "The remaining notes are on the crystal's structure and ground state.", "The gap in r²SCAN is typically 20 to 30% too narrow, by our tests.", "With spin–orbit coupling a gap in r²SCAN is usually too narrow, so it needn't be nearer the real one than the gap without."], "caution": "Some of these results are doubtful; see the notes after them.", "structure": {"cell": {"a": 8.943, "c": 6.032}, "sites": [["La", "8h", 0.106, 0.3181, 0], ["Re", "4e", 0, 0, 0.314], ["O", "4d", 0, 0.5, 0.25], ["O", "16i", 0.0947, 0.8134, 0.242]], "relaxed_in": "r²SCAN", "starting_structure": "a calculated one from the Materials Project"}, "values": {"net_doping_per_cm3": [1e+18, 1e+19, 1e+20, 1e+21], "seebeck_coefficient_microvolt_per_K": {"300 K": [-714, -516, -319, -126], "600 K": [-756, -559, -360, -157], "900 K": [41, -536, -392, -193]}, "seebeck_coefficient_with_scattering_by_density_of_states_microvolt_per_K": {"300 K": [-641, -443, -250, -87], "600 K": [-736, -541, -344, -156], "900 K": [129, -578, -457, -283]}, "seebeck_coefficient_by_axis_microvolt_per_K": {"a": {"300 K": [-716, -518, -320, -124], "600 K": [-755, -557, -358, -154], "900 K": [-413, -556, -371, -166]}, "c": {"300 K": [-713, -514, -318, -128], "600 K": [-757, -561, -362, -160], "900 K": [198, -523, -407, -213]}}, "conductivity_over_relaxation_time_1e18_per_ohm_m_s": {"300 K": [0.0057, 0.057, 0.56, 4.4], "600 K": [0.0032, 0.032, 0.32, 2.7], "900 K": [0.0089, 0.024, 0.23, 2.0]}, "conductivity_over_relaxation_time_by_axis_1e18_per_ohm_m_s": {"a": {"300 K": [0.0038, 0.038, 0.37, 2.9], "600 K": [0.0021, 0.021, 0.21, 1.8], "900 K": [0.0035, 0.015, 0.14, 1.3]}, "c": {"300 K": [0.0097, 0.097, 0.94, 7.4], "600 K": [0.0054, 0.054, 0.53, 4.6], "900 K": [0.02, 0.043, 0.4, 3.6]}}, "undoped_seebeck_coefficient_microvolt_per_K": {"600 K": 292, "900 K": 279}, "undoped_seebeck_coefficient_with_scattering_by_density_of_states_microvolt_per_K": {"600 K": 462, "900 K": 361}, "undoped_seebeck_coefficient_by_axis_microvolt_per_K": {"a": {"600 K": -550, "900 K": -227}, "c": {"600 K": 524, "900 K": 407}}, "undoped_conductivity_over_relaxation_time_1e18_per_ohm_m_s": {"600 K": 0.00018, "900 K": 0.0096}, "undoped_conductivity_over_relaxation_time_by_axis_1e18_per_ohm_m_s": {"a": {"600 K": 5.8e-05, "900 K": 0.0029}, "c": {"600 K": 0.00042, "900 K": 0.023}}, "undoped_carriers_of_each_sign_per_cm3": {"600 K": 2.1e+16, "900 K": 1.3e+18}, "fermi_level_above_the_conduction_band_bottom_eV": {"300 K": [-0.16, -0.1, -0.04, 0.03], "600 K": [-0.38, -0.26, -0.14, -0.01], "900 K": [-0.55, -0.42, -0.25, -0.05]}, "conductivity_mass_in_electron_masses": {"300 K": [4.9, 4.9, 5.1, 6.4], "600 K": [8.7, 8.8, 8.9, 10], "900 K": [12, 12, 12, 14]}, "seebeck_mass_in_electron_masses": {"300 K": [5.5, 5.5, 5.5, 4.8], "600 K": [3.9, 3.9, 3.8, 3.3], "900 K": [3.3, 3.3, 3.3, 3.0]}, "highest_power_factor_over_relaxation_time_1e10_W_per_m_K2_s": {"300 K": 8.4, "600 K": 7.2, "900 K": 7.6}, "doping_at_that_power_factor_per_cm3": {"300 K": 5e+20, "600 K": 6e+20, "900 K": 1e+21}, "seebeck_coefficient_at_that_power_factor_microvolt_per_K": {"300 K": -187, "600 K": -199, "900 K": -197}, "gap_of_these_bands_eV": 1.16}, "ground_state": {"method": "r²SCAN", "program": "dft", "energy_above_hull_meV_per_atom": 0, "magnetic_order": "none"}, "notes_on_the_results": {"notes": ["The undoped crystal's own electrons and holes change the coefficient by 10 μV/K or more up to 10¹⁹ per cm³ at 900 K, and the second set's often at heavier doping and lower temperature too. Those values, of which some even have their sign reversed, hang on the gap, and on giving electrons and holes the same relaxation time. r²SCAN usually makes a gap too narrow. HSE06 gives these bands a gap of 1.98 eV.", "The bands have a gap of 1.16 eV, against a gap of 1.30 eV without spin–orbit coupling. r²SCAN puts empty f bands too low and filled ones too high, so these results would be unreliable if the narrow f bands of La lay near a band edge, which this calculation doesn't tell.", "Within 0.3 eV of their bottom, the conduction bands have minima at the zone-boundary point k = (0.5, 0.5, 0.5) (2 valleys) and at Γ (one valley, 0.02 eV higher). Here k is in the reciprocal axes of the conventional cell. Valleys with a barrier of under 15 meV between them count as one.", "The undoped values hang on the gap, and the coefficient above all on the assumption that electrons and holes have the same relaxation time. At 600 K they hold only for a perfect crystal, since a real one's defects can outnumber so few carriers. At 600 K the coefficient can be tens of μV/K off, since the sums count no state over 18 kT from the Fermi level. At 300 K the gap is too wide for the sums to give them."]}, "run_times": {"this_property": ["r²SCAN+SOC single point with band energies, 2 runs (16 atoms, 45 k-points): 17 s (bands at 32 k-points) and 34 s (bands at 77 k-points) on 16 vCPUs (AMD EPYC).", "BoltzTraP2, band interpolation and Boltzmann transport (16 atoms, 5 bands, 81 irreducible k-points): 4 s on 4 vCPUs (AMD EPYC).", "BoltzTraP2, band interpolation and search for valleys (16 atoms, 5 bands, 81 irreducible k-points): 3 s on 4 vCPUs (AMD EPYC).", "Together these used 14 vCPU-minutes."]}}